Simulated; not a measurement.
{"property": "capture of carriers at a defect's level", "host": "β-Ga₂O₃", "formula": "Ga2O3", "space_group": "C2/m", "defect": "Li on a site of Ga next to an interstitial H", "symbol": "Li_Ga–H_i", "level": "(+1/0)", "lies_on": "site 1 of Ga's 2 kinds (4 O at a mean 1.84 Å in the crystal)", "series": ["Capture at the levels of Li_Ga–H_i in β-Ga₂O₃", "Capture at the (+1/0) level of Li_Ga in β-Ga₂O₃, alone and with a neighbouring defect", "Capture at the (+1/0) level of H_i in β-Ga₂O₃, alone and with a neighbouring defect"], "method": "Every value is calculated by DFT, and not measured, in our plane-wave PAW DFT code. Each is under its method's name: the screened hybrid HSE06; DD-r²SCAN, which is r²SCAN with a share of 1/ε∞ = 0.265 of unscreened exact exchange; the middle-range hybrid HISS; or plain r²SCAN, whose gap is too narrow. The cell has 170 sites, on r²SCAN's lattice, with one mean-value k-point and smooth cutoffs centred on 510 eV (HSE06 and HISS) and 540 eV (DD-r²SCAN and r²SCAN). Each charge's start came from a search of many sites, shapes and spins in r²SCAN and HSE06, on an earlier build. HSE06 relaxed those starts. To find two states that a downhill path joins, one charge's structure is then given the other charge and relaxed. Each method relaxed both states at those spins, and followed each along the line through the minima, with closed shells kept unpolarised. Lower electronic states were searched for at both minima's structures, and not at the other points. The points take a looser SCF tolerance than the default, which moved a test's energy by under 0.2 meV. Where the carrier leaves its orbital on the defect, the difference of the two curves is extended as a straight line. Levels have Kumagai and Oba's correction (Phys. Rev. B 89, 195205), and count from that method's own band edges. The ions beyond the cell are added, as a second vibration that a point charge displaces, to the relaxation energies, Huang–Rhys factors, light, barriers and cross-sections. Cross-sections follow Alkauskas, Yan and Van de Walle (Phys. Rev. B 90, 075202), on each method's anharmonic curves. All take HSE06's electron–phonon coupling with the bands within 26 meV of the edge, uncorrected for the cell's charge, and a point charge's Sommerfeld factor at HSE06's harmonic mean mass. That analysis is by our own code. There is no spin–orbit coupling, dispersion term, vibrational entropy or narrowing of the gap by vibrations.", "lab_check": {"result": "This kind missed most of the marks that were set before it was compared with measurements. Only its levels passed. The figures are HSE06's, mostly for Si, Ge and GaN, and no gate oxide or silicon nitride was checked.", "levels": "Passed in HSE06 and DD-r²SCAN, and missed in the other two. 55 of 57 were found, and missed by 0.13 eV on average (10% of the gap), and by up to 0.67. DD-r²SCAN's missed by 0.13, HISS's by 0.18 and r²SCAN's by 0.28. Differences within a host missed by 0.14 eV, which is 90% of their mean size, though those over 0.2 eV had the right sign in 93% of pairs. The only three in oxides (Ga₂O₃ and ZnO) were all about 0.4 eV too shallow (34 to 71% of their depth). HSE06's gaps of GaN and AlN are 8% too narrow, and the other hybrids' 5 to 16% too wide. Oxides' gaps may be further off.", "relaxation_energies": "Missed. 20 were too large by 0.17 eV on average (53% of the measured mean), as an offset and not a factor, and the other hybrids' were larger still. In GaN about 0.07 eV of that comes from how the measured ones are defined. Changes within a host were good to 28%, and those over 0.1 eV had the right sign in 96% of pairs. Ten phonon energies were 37% too low, largely as they leave out the ions beyond the cell.", "light": "Missed. All 16 energies were too low, by 0.45 eV on average (17%; DD-r²SCAN's missed by 12% and HISS's by 11%) and by up to 1.3 in ZnO, though changes over 0.2 eV within a host all had the right sign. Ten widths in GaN were within 11% on average, but their order was unreliable.", "cross_sections": "Missed badly. 30 of 44 got a value. The 16 that release under three times their relaxation energy were off by a median factor of 10, and by up to 10⁵. The other 14 were off by a median factor of about 6,000, and by up to 10¹⁰ or more, nearly all too low, as were all 7 at attractive centres.", "barriers": "Missed. The cross-sections' own had a value for only 11, which missed by 0.02 eV on average, or as much as their size. Of the 16 classical barriers on the curves, 8 were under 0.1 eV, and the rest were 0.12 to 2.3 eV. So a high barrier or a small cross-section here doesn't show that the real capture is slow."}, "known_error": "A random sample, of 69 levels of 25 defects, was repeated in HSE06 in a cell about twice as large, at one k-point. In gaps over 2 eV the levels moved by 0.3% of the gap on average, the relaxation energies by 1.5% of their mean and the barriers by 5% of theirs. In narrower gaps those were 1.3%, 7% and 27%, the last mostly in a few cases. Cross-sections typically moved under twofold, but at worst by over 10⁵ (in Ge). By the later, fuller set of those repeats, about one in nine distances between the minima, and one in seven Huang–Rhys factors, moved by 10% or more. Searching 26 crossings in all coordinates changed their barriers by about 20% of their mean, and lowered 5 by over 0.1 eV. In a small cell, VASP's HSE06 repeated 172 sums of the two relaxation energies to 0.3% of their mean in the wider gaps, and to 0.5% in the narrower. In one more it ended in another electronic state, and was 55% higher. A barrier that rests on an extended curve is rough. Searching 61 defects again, with three times the random moves, found a lower state at 7 of their 183 stable charges (4%).", "definitions": "Q is the mass-weighted distance along the straight line from the higher charge's minimum (x = 0) to the lower's (x = 1). A charge's relaxation energy is its energy at the other's structure above its own minimum. Its phonon energy is from the cell's curvature along Q about that minimum, and its Huang–Rhys factor counts the phonons in its relaxation. A barrier on the curves is the least classical energy at which the two states meet, with the carrier at its band's edge. Tunnelling or a crossing off the line can make a real activation energy far lower, and a repulsive centre's field adds to it. Marcus's is (released − λ)²/4λ, for the mean relaxation energy λ, where the two are within twofold. A capture is inverted if it releases more than the final charge's relaxation energy. Light's energies are vertical ones, between the level and that band's edge. They're given where they lie in the gap and both charges keep the carrier on the defect, and don't show that it glows. A width is at half height, for a Gaussian. It takes one vibration along the line for all those in the cell, and so is narrower than they would give wherever soft and stiff ones both take part. A cross-section is for direct capture by many phonons alone, into one final structure, and is the coefficient over √(3kT/m), with the density-of-states mass. It leaves out capture through excited or hydrogen-like states, other vibrations, Auger capture and light, so a real one can be far larger. The carrier is taken to be in its band, though many oxides trap holes by themselves. A host's atom between the sites, with an empty site beside it, has sometimes just swung aside by about 1 Å, with its bonds whole. A small v is a vacancy.", "notes_with_values_in_HSE06_unless_they_name_another_method": ["In this host HSE06 traps a hole with no defect, about 0.24 eV from its band's edge. So a defect binds one only by as much as its level is deeper than that.", "Some of these results are doubtful; see the notes after them."], "band_gap_eV": {"HSE06": 4.21, "DD-r²SCAN": 5.54, "HISS": 5.39, "r²SCAN": 3.02}, "level_above_valence_band_eV": {"HSE06": 1.06, "DD-r²SCAN": 1.84, "HISS": 1.64, "r²SCAN": 0.33}, "distance_between_the_minima_u½Å": {"HSE06": 2.34, "DD-r²SCAN": 2.4, "HISS": 2.45, "r²SCAN": 2.09}, "longest_move_of_an_atom_Å": {"HSE06": 0.24, "DD-r²SCAN": 0.2, "HISS": 0.19, "r²SCAN": 0.23}, "part_of_each_relaxation_energy_from_ions_beyond_the_cell_eV": 0.3, "states": [{"charge": 1, "net_spin_μB": 2, "structure_in_HSE06": "One H lies between the sites, with 1 O at 0.96 Å. One Li lies on a 4-fold site of Ga, with 4 O at 1.84 to 1.97 Å and 1 H at 2.11 Å. Those two atoms are 2.11 Å apart.", "relaxation_is_a_rough_one_from_an_extended_curve_in": "r²SCAN", "relaxation_energy_eV": {"HSE06": 1.12, "DD-r²SCAN": 1.3, "HISS": 1.37, "r²SCAN": 0.76}, "phonon_energy_meV": {"HSE06": 37, "DD-r²SCAN": 38, "HISS": 38, "r²SCAN": 34}, "Huang_Rhys_factor": {"HSE06": 26.0, "DD-r²SCAN": 30.0, "HISS": 32.0, "r²SCAN": 17.0}}, {"charge": 0, "net_spin_μB": 1, "structure_in_HSE06": "One H lies between the sites, with 1 O at 0.96 Å. One Li lies on a 4-fold site of Ga, with 4 O at 1.79 to 2.02 Å and 1 H at 2.14 Å. Those two atoms are 2.14 Å apart.", "relaxation_energy_eV": {"HSE06": 1.26, "DD-r²SCAN": 1.46, "HISS": 1.52, "r²SCAN": 0.83}, "phonon_energy_meV": {"HSE06": 42, "DD-r²SCAN": 43, "HISS": 44, "r²SCAN": 39}, "Huang_Rhys_factor": {"HSE06": 27.0, "DD-r²SCAN": 30.0, "HISS": 32.0, "r²SCAN": 17.0}}], "electron_capture": {"reaction": "Li_Ga–H_i(+1) + e⁻ → Li_Ga–H_i(0)", "centre": "attractive", "energy_released_eV": {"HSE06": 3.15, "DD-r²SCAN": 3.71, "HISS": 3.75, "r²SCAN": 2.69}, "barrier_rests_on_an_extended_curve_in": "HSE06, DD-r²SCAN, HISS and r²SCAN", "barrier_on_the_curves_eV": {"r²SCAN": "1.3 to 2.0, by where the extension begins"}, "Marcus's_barrier_eV": {"HSE06": 0.81, "DD-r²SCAN": 0.98, "HISS": 0.92, "r²SCAN": 1.14}, "emitted_light_eV": {"HSE06": 1.89, "DD-r²SCAN": 2.25, "HISS": 2.23, "r²SCAN": 1.86}, "its_width_at_0_K_eV": {"DD-r²SCAN": 0.63, "HISS": 0.64, "r²SCAN": 0.45}, "absorbed_light_that_frees_the_carrier_eV": {"DD-r²SCAN": 5.0, "HISS": 5.11}, "doubts_on_the_cross_section": "The coupling along the line is very weak, as it is where symmetry forbids it, so other vibrations, or a band just past the edge, may carry the capture. An attractive centre often captures much faster through its hydrogen-like states.", "direct_multiphonon_cross_section_at_300_K_cm²": {"HSE06": 8.5e-23, "DD-r²SCAN": "under 1e-24", "HISS": 1.4e-24}, "in_HSE06": {"coupling_eV_per_u½Å": 0.0014, "coupling_taken_at": "Li_Ga–H_i(0)", "Sommerfeld_factor_at_300_K": 7.7, "coefficient_at_300_K_cm³_per_s": 1.9e-15, "cross_section_cm²": {"150 K": 1.1e-23, "450 K": 7.7e-22}, "its_activation_energy_near_300_K_eV": 0.12}}, "hole_capture": {"reaction": "Li_Ga–H_i(0) + h⁺ → Li_Ga–H_i(+1)", "centre": "neutral", "energy_released_eV": {"HSE06": 1.06, "DD-r²SCAN": 1.84, "HISS": 1.64, "r²SCAN": 0.33}, "barrier_rests_on_an_extended_curve_in": "DD-r²SCAN, HISS and r²SCAN", "barrier_on_the_curves_eV": {"HSE06": 0.0, "DD-r²SCAN": 0.07, "HISS": 0.02, "r²SCAN": 0.07}, "Marcus's_barrier_eV": {"HSE06": 0.0, "DD-r²SCAN": 0.04, "HISS": 0.01, "r²SCAN": 0.07}, "emitted_light_eV": {"DD-r²SCAN": 0.54, "HISS": 0.28}, "absorbed_light_that_frees_the_carrier_eV": {"HSE06": 2.32, "DD-r²SCAN": 3.3, "HISS": 3.16, "r²SCAN": 1.16}, "doubts_on_the_cross_section": "The coupling was taken at a minimum beyond the stretch over which the curves follow one orbital, so it may be another orbital's.", "direct_multiphonon_cross_section_at_300_K_cm²": {"HSE06": 3.8e-15, "DD-r²SCAN": 7.5e-16, "HISS": 2.6e-15, "r²SCAN": 2.9e-16}, "its_range_among_the_hybrids_in_decades": 0.7, "in_HSE06": {"coupling_eV_per_u½Å": 0.012, "coupling_taken_at": "Li_Ga–H_i(+1)", "Sommerfeld_factor_at_300_K": 1.0, "coefficient_at_300_K_cm³_per_s": 2.3e-08, "cross_section_cm²": {"150 K": 6e-15, "450 K": 2.7e-15}, "its_activation_energy_near_300_K_eV": -0.02}}, "agreement_between_methods": {"the_level_lies": {"in the gap's lower half": "HSE06, DD-r²SCAN, HISS and r²SCAN"}, "the_lower_barrier_on_the_curves_is": {"the hole's": "HSE06, DD-r²SCAN and HISS"}, "the_electron's_capture_is": {"inverted": "HSE06, DD-r²SCAN, HISS and r²SCAN"}, "the_hole's_capture_is": {"not inverted": "HSE06 and r²SCAN", "inverted": "DD-r²SCAN and HISS"}, "range_of_λ_among_the_hybrids_as_percent_of_its_mean": 19}, "atoms_in_HSE06": {"orbital_that_takes_the_carrier": "By Löwdin's projections at x = 0.5 and one k-point, which can make like atoms differ, it has 70% on O4 (mostly p) and 13% on O7 (mostly p), and 2% on the half of the atoms that is furthest from the defect.", "columns": "atom | place at x = 0, in Å from the defect's middle | move to x = 1, in Å | moments at x = 0 and 1, in μB | Bader charges likewise", "nearest_atoms": ["H1 | -0.67 -0.01 -0.81 | 0.01 0.02 0.02 | 0.00 0.00 | 0.58 0.58", "Li1 | 0.67 0.01 0.81 | 0.07 -0.08 0.01 | 0.01 0.01 | 0.89 0.89", "O1 | 0.24 0.00 -1.11 | 0.00 0.01 -0.02 | 0.01 0.00 | -1.30 -1.30", "O2 | -0.74 0.01 1.99 | 0.02 0.00 0.00 | 0.00 0.00 | -1.38 -1.37", "O3 | 1.69 1.57 1.05 | 0.01 0.00 -0.03 | 0.76 0.77 | -0.84 -0.83", "O4 | 1.69 -1.55 1.04 | 0.06 0.01 -0.10 | 0.76 0.00 | -0.84 -1.37", "O5 | -2.18 -1.49 0.04 | 0.01 0.00 0.00 | 0.00 0.00 | -1.35 -1.35", "O6 | -2.19 1.51 0.04 | 0.00 0.00 0.00 | 0.00 0.00 | -1.35 -1.35", "Ga1 | 0.57 -1.54 -2.36 | 0.01 -0.01 0.03 | 0.00 0.00 | 2.06 2.05", "O7 | 1.15 -1.52 3.44 | -0.06 0.00 0.24 | 0.15 0.00 | -1.26 -1.33", "Ga2 | 0.64 -3.06 0.61 | 0.10 0.09 0.01 | 0.01 0.00 | 1.98 1.97", "O8 | 1.15 1.53 3.45 | -0.01 0.00 0.02 | 0.15 0.13 | -1.26 -1.27", "Ga3 | -0.84 -1.47 3.28 | 0.03 -0.01 0.01 | 0.00 0.00 | 2.05 2.04", "O9 | 3.48 0.01 2.64 | -0.01 0.03 0.01 | 0.00 0.00 | -1.34 -1.34", "Ga4 | 3.68 -1.52 1.27 | -0.11 -0.01 -0.05 | 0.01 0.00 | 2.05 2.04", "O10 | 5.52 -1.51 1.92 | -0.06 0.00 0.00 | 0.00 0.00 | -1.35 -1.34"]}, "curves_in_HSE06": {"columns": "x | Q in u½Å | the cell's energy in eV above its own minimum, of Li_Ga–H_i(+1) | of Li_Ga–H_i(0). Brackets mark a point that the curve leaves out, as one charge's electrons are changing their state there or before it, and a dash one that wasn't obtained.", "points": ["-1.62 | -3.78 | 2.620 | –", "-1.21 | -2.82 | 1.414 | –", "-0.80 | -1.88 | 0.609 | –", "-0.40 | -0.93 | 0.146 | (1.319)", "0.00 | 0.00 | 0.000 | (0.968)", "0.25 | 0.58 | 0.056 | 0.611", "0.50 | 1.17 | 0.219 | 0.277", "0.75 | 1.75 | 0.482 | 0.070", "1.00 | 2.34 | 0.824 | 0.000", "1.35 | 3.16 | (1.292) | 0.146", "1.71 | 4.00 | – | 0.611", "2.07 | 4.84 | – | 1.415", "2.43 | 5.68 | – | 2.619"]}, "host_crystal": {"primitive_cell_Å": ["0.0000 3.0398 0.0000", "-1.3888 0.0000 5.6410", "6.1283 -1.5199 0.0022"], "supercell_matrix": [[-2, -2, -1], [-4, 1, 0], [1, -1, -2]], "nearest_image_Å": 12.6, "means_over_directions_in_r²SCAN": {"optical_permittivity": 3.78, "static_permittivity": 11.0, "mean_longitudinal_optical_phonon_meV": 80}, "masses_of_one_band_and_valley_in_HSE06": {"electron": {"density_of_states": 0.27, "harmonic_mean": 0.27}, "hole": {"density_of_states": 3.7, "harmonic_mean": 3.6}}}, "notes_on_the_results": {"notes_with_values_in_HSE06_unless_they_name_another_method": ["In HSE06 the carrier changes its orbital on the defect between the minima. The curves keep to one orbital, so barriers beyond that change are less sure.", "In r²SCAN the range of the electron's barrier includes an extension from a point at which two orbitals seem to mix, which tends to be too high."]}, "run_times": ["HSE06 relaxation and search for lower electronic states in our DFT code, 3 runs (171 atoms): 29 to 66 s each on one H100.", "HSE06 in our DFT code: both charges' relaxations, the points of both curves, and the searches for lower electronic states (171 atoms): 245 s on one H100.", "HSE06 relaxation of the perfect supercell, and band edges in the primitive cell, in our DFT code (170 atoms): 19 s on one H200.", "HSE06 electron–phonon couplings with the band edges in our DFT code (171 atoms): 213 s on one H100.", "DD-r²SCAN in our DFT code: both charges' relaxations, the points of both curves, and the searches for lower electronic states (171 atoms): 368 s on one H100.", "DD-r²SCAN relaxation of the perfect supercell, and band edges in the primitive cell, in our DFT code (170 atoms): 17 s on one H200.", "HISS in our DFT code: both charges' relaxations, the points of both curves, and the searches for lower electronic states (171 atoms): 314 s on one H100.", "HISS relaxation of the perfect supercell, and band edges in the primitive cell, in our DFT code (170 atoms): 51 s on one H200.", "r²SCAN in our DFT code: both charges' relaxations, the points of both curves, and the searches for lower electronic states (171 atoms): 1,519 s on 32 vCPUs (AMD EPYC 9755).", "r²SCAN relaxation of the perfect supercell, and band edges in the primitive cell, in our DFT code (170 atoms): 20 s on 32 vCPUs (AMD EPYC)."]}